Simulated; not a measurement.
{"formula": "In6SnTe10", "space_group": "C2", "property": "Mössbauer parameters", "of": {"nucleus": "119Sn"}, "method": {"name": "r²SCAN+rVV10", "program": "dft", "known_error": "In our tests its isomer shifts missed 27 measured ones by 0.12 mm/s on average, and its splittings were typically a quarter off, and too large for tin(II)."}, "notes": ["The parameters are for atoms at rest. Velocities are for the γ ray of 23.87 keV. The splitting has the sign of eQVzz, for the excited level's tabulated quadrupole moment Q of −132 mb (Stone, IAEA, INDC(NDS)-0833, 2021).", "The isomer shift is against CaSnO₃ or SnO₂, from the density at the nucleus by a straight line that is fitted to the measured shifts of 27 sites. How well it ranks similar crystals hasn't been tested.", "Spin–orbit coupling is left out, which can move the gradients at and beside In, Sn and Te. In our tests it moved some heavy elements' by next to nothing, and Bi's in Bi₂Se₃ by over half.", "The remaining notes are on the crystal's structure and ground state.", "Without spin–orbit coupling, a narrow gap in r²SCAN+rVV10 of a compound of Sb, Te, Hg or Tl can be too wide as well as too narrow.", "With spin–orbit coupling a gap in r²SCAN+rVV10 is usually too narrow, so it needn't be nearer the real one than the gap without."], "caution": "The crystal's structure or ground state is in some doubt; see the notes after the results.", "structure": {"cell": {"a": 15.254, "b": 15.056, "c": 10.654, "beta": 90.38}, "sites": [["In", "4c", 0.0378, 0, 0.3295], ["In", "4c", 0.0424, 0.5184, 0.8251], ["In", "4c", 0.1388, 0.206, 0.5749], ["In", "4c", 0.2115, 0.5865, 0.1216], ["In", "4c", 0.2182, 0.8675, 0.1582], ["In", "4c", 0.2476, 0.6368, 0.7472], ["Sn", "4c", 0.1369, 0.3524, 0.2506], ["Te", "2a", 0, 0.3882, 0], ["Te", "2b", 0, 0.316, 0.5], ["Te", "4c", 0.0578, 0.8257, 0.2593], ["Te", "4c", 0.084, 0.1301, 0.1574], ["Te", "4c", 0.1042, 0.5492, 0.3296], ["Te", "4c", 0.1163, 0.6748, 0.9303], ["Te", "4c", 0.132, 0.0202, 0.5651], ["Te", "4c", 0.1625, 0.222, 0.8382], ["Te", "4c", 0.1821, 0.47, 0.666], ["Te", "4c", 0.2029, 0.9237, 0.9066], ["Te", "4c", 0.2214, 0.7718, 0.5695]], "relaxed_in": "r²SCAN+rVV10", "starting_structure": "a guess, made by putting other elements into another crystal's structure, and relaxing or resizing it with learned potentials"}, "values": {"sites": {"Sn": {"isomer_shift_mm_per_s": 3.65, "quadrupole_splitting_mm_per_s": -0.25, "Vzz_1e21_V_per_m2": 2.89, "asymmetry": 0.53, "Vzz_axis": "at 57° to its shortest bond (to Te)"}}}, "ground_state": {"method": "r²SCAN+rVV10", "program": "dft", "energy_above_hull_meV_per_atom": 0, "magnetic_order": "none"}, "notes_on_the_results": {"notes": ["By Löwdin's projections, Sn's valence shell holds 1.92 s and 1.85 p electrons, of which the p orbital along the axis of Vzz holds 0.60 electrons, and the two across it 0.62 each on average. These counts move charge from anions to cations, so they compare only between sites with like neighbours, and to about 0.03 electron. In our tests an imbalance of under 0.2 electron followed the gradient poorly. In a few test crystals an s electron was worth about +3.6 mm/s of shift, and a p electron −0.4.", "The remaining notes are on the crystal's structure and ground state.", "The ground state's band edges weren't searched for again with spin–orbit coupling, so its gap with that may be too wide."]}, "run_times": {"this_property": ["r²SCAN+rVV10 single point with electric field gradients (34 atoms, 32 k-points): 87 s on 16 vCPUs (Intel Xeon).", "r²SCAN+rVV10 single point (34 atoms, 32 k-points): 88 s on 16 vCPUs (AMD EPYC).", "Together these used 47 vCPU-minutes."]}}